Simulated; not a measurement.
{"formula": "Rb3Os2Br9", "space_group": "P6_3/mmc", "property": "Bader charges", "method": {"name": "r²SCAN+rVV10, with Bader's analysis of the density", "program": "our DFT code", "known_error": "In our tests on over 100 crystals, our DFT code's and VASP's mean charges of an element differed by 0.01 e in the median, and by about 0.3 e at most, in perchlorates, where our DFT code's match a calculation with all the electrons."}, "notes": ["Sites are numbered by element in the order of the structure's list, and are given only where an element's atoms differ by 0.05 e or more.", "A Bader charge is not an oxidation state: in a salt it's usually smaller, and in an alloy it also counts how the atoms share the space.", "Our own script averages the atoms' charges, and gives any maximum of the density on a bond between two like atoms of a non-metal or metalloid to those atoms.", "The values leave out spin–orbit coupling."], "caution": "The crystal's structure or ground state is in some doubt; see the notes after the results.", "structure": {"cell": {"a": 7.366, "c": 17.78}, "sites": [["Rb", "2b", 0, 0, 0.25], ["Rb", "4f", "1/3", "2/3", 0.0692], ["Os", "4f", "1/3", "2/3", 0.6747], ["Br", "6h", 0.498, -0.004, 0.25], ["Br", "12k", 0.1741, 0.3482, 0.5926]], "relaxed_in": "r²SCAN+rVV10", "starting_structure": "a calculated one from the Materials Project"}, "values": {"mean_charges_e": {"Rb": 0.86, "Os": 0.87, "Br": -0.48}, "charges_of_unlike_sites_e": {"Br1": -0.4, "Br2": -0.52}, "mean_basin_volumes_Å3": {"Rb": 27.9, "Os": 15.5, "Br": 33.6}}, "ground_state": {"method": "r²SCAN+rVV10", "program": "our DFT code", "energy_above_hull_meV_per_atom": 60, "magnetic_order": "none"}, "notes_on_the_results": {"notes": ["The remaining notes are on the crystal's structure and ground state.", "At its size, the gap in r²SCAN+rVV10 is typically 20 to 40% too narrow, by our tests, and can be under half the real one."]}, "run_times": {"this_property": ["Our DFT code, r²SCAN+rVV10 single point with Bader charges (28 atoms, 75 k-points): 20 s on 16 vCPUs (AMD EPYC)."]}}